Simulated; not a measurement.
{"material": "amorphous Si₅₈Ca₄₂ oxynitride with 18% N", "nominal_atomic_percent": {"Ca": 17.15, "N": 10.65, "O": 48.52, "Si": 23.68}, "how_its_cells_were_made": "The learned potential PET-MAD-S 1.6 cooled 6 melts of about 100 atoms (starting temperature 3700 to 4200 K) at 82 to 93 K/ps, with its pressure corrected to DFT's, to 45% of their starting temperature, and then to 300 K in a few ps. VASP, in r²SCAN+rVV10 without spin, then relaxed each glass's atoms and volume at 0 K. Springs kept the hot anions from pairing. So fast a quench leaves more disorder than a real glass has, and the composition may really crystallise or unmix.", "cell": "Number 5 of 6. One cell's values scatter about the glass's.", "atoms_in_the_cell": {"Ca": 17, "N": 10, "O": 48, "Si": 23}, "structure": {"method": "A learned potential's quench, last relaxed in r²SCAN+rVV10 by our DFT code.", "cubic_cell_side_angstrom": 10.968, "positions_angstrom": {"Ca": [[4.9, 10.13, 9.46], [4.85, 7.18, 6.51], [10.22, 5.57, 3.12], [0.58, 1.2, 9.78], [8.19, 7.44, 5.5], [6.67, 10.82, 2.27], [2.02, 4.02, 0.2], [0.3, 2.94, 5.23], [4.53, 4.01, 4.93], [4.14, 6.17, 2.24], [0.45, 9.02, 5.49], [2.32, 7.73, 10.1], [7.25, 5.74, 9.16], [9.55, 0.51, 7.15], [5.17, 2.42, 10.96], [3.47, 0.36, 4.63], [7.57, 3.58, 2.67]], "N": [[2.48, 8.41, 1.66], [7.23, 1.85, 1.11], [6.93, 9.8, 10.96], [6.96, 3.13, 4.91], [5.4, 8.71, 2.09], [3.09, 1.09, 2.49], [8.86, 0.75, 9.82], [9.96, 2.78, 0.45], [1.26, 10.7, 0.62], [8.58, 5.12, 1.06]], "O": [[6.34, 5.61, 2.45], [5.2, 1.4, 8.99], [9.3, 4.42, 9.42], [9.85, 3.33, 3.25], [8.25, 7.53, 2.33], [1.32, 6.88, 6.25], [0.64, 10.83, 7.89], [10.05, 2.69, 7.22], [5.72, 0.79, 4.14], [2.55, 2.57, 4.56], [1.75, 5.88, 8.62], [1.16, 3.34, 8.96], [0.72, 10.0, 3.28], [3.61, 3.9, 2.51], [0.2, 5.22, 0.41], [6.18, 5.55, 5.85], [10.65, 8.52, 1.53], [2.25, 4.41, 6.57], [10.26, 0.99, 2.27], [3.46, 6.07, 4.88], [7.15, 10.08, 8.33], [6.85, 7.03, 0.22], [9.48, 9.15, 6.72], [8.01, 4.34, 7.25], [3.48, 5.78, 10.89], [1.18, 2.97, 2.16], [8.37, 7.13, 7.84], [8.59, 5.3, 4.8], [2.38, 9.9, 6.05], [7.3, 0.56, 6.19], [2.77, 1.88, 10.85], [9.04, 9.95, 3.18], [10.44, 0.58, 4.97], [10.52, 5.25, 7.23], [5.03, 2.1, 6.31], [5.0, 10.65, 7.06], [10.96, 7.71, 8.36], [6.46, 8.81, 6.02], [5.74, 4.48, 10.28], [0.98, 5.02, 4.36], [9.2, 9.11, 9.48], [10.12, 7.72, 4.06], [4.57, 8.32, 10.77], [4.97, 6.44, 8.64], [4.0, 10.61, 0.59], [3.65, 4.13, 8.84], [2.85, 9.46, 8.65], [2.92, 1.02, 7.57]], "Si": [[10.35, 10.95, 3.5], [9.78, 4.51, 0.08], [10.57, 2.56, 2.05], [9.53, 4.07, 7.82], [0.57, 6.42, 7.64], [2.17, 4.28, 8.22], [3.96, 9.08, 1.26], [6.37, 1.65, 5.32], [4.53, 1.22, 7.58], [2.01, 5.61, 5.39], [2.66, 2.63, 2.93], [9.41, 8.31, 8.11], [2.67, 0.63, 0.93], [1.09, 9.43, 1.69], [8.03, 10.22, 9.78], [9.54, 8.42, 2.72], [7.46, 4.56, 5.68], [8.54, 1.75, 0.14], [6.12, 8.46, 0.55], [2.17, 10.46, 7.56], [7.49, 6.25, 1.53], [6.56, 10.18, 6.82], [4.5, 5.3, 9.7]]}}, "density": {"method": "The volume that VASP's r²SCAN+rVV10 gave after the learned potential's quench.", "known_error": "It was 4% from the measured density (root mean square) in 45 oxide glasses and dense films.", "g_per_cm3": 2.81}, "thermal_conductivity": {"method": "Calculated by the harmonic theory of Allen and Feldman, in r²SCAN+rVV10 without spin, by our plane-wave PAW DFT code. That relaxed the cell's atoms again at its volume, to 0.003 eV/Å, and found its force constants by perturbation theory, at 500 eV and Γ. They were interpolated to 4×4×4 wavevectors, with the long-ranged forces of the Born charges. A mode's diffusivity sums its couplings to the others by the heat flux, and we gave that sum's delta function a Gaussian's standard deviation of 1.3 meV, which is four spacings of the lower half of the modes. The modes have Bose–Einstein statistics, and the structure is frozen at every temperature. Anharmonicity, the long free paths of sound waves, any electrons' heat and a film's interfaces are left out.", "known_error": "It usually reads low, and it failed its check on films. For about 55 bulk oxide glasses at room temperature, it gave a median 0.8 of the measured value, and 0.65 to 1.1 for eight in ten. About a quarter of those were measured as diffusivities, which we multiplied by our own heat capacities. For 19 oxide and nitride films the median was 0.8 too, but that range was 0.5 to 1.6, and it predicted the changes between one laboratory's films no better than assuming none. In–Zn and In–Ga–Zn oxides read 0.45 to 0.75, and no oxide of Hf or Zr could be checked. Other temperatures are nearly unchecked, and the cold values can be much lower still, as Si₃N₄'s was at 100 K.", "at_300_k_w_per_m_k": 0.825, "along_x_y_and_z_at_300_k_w_per_m_k": [0.86, 0.878, 0.736], "by_temperature_w_per_m_k": {"100 K": 0.449, "150 K": 0.607, "200 K": 0.707, "250 K": 0.775, "300 K": 0.825, "400 K": 0.89, "500 K": 0.93, "600 K": 0.956}}, "dielectric_response": {"method": "Perturbation theory in r²SCAN+rVV10 by our DFT code, on a shifted 2×2×2 mesh, with the ions' part from the harmonic modes at Γ. One soft mode can dominate that part in a cell.", "known_error": "These weren't themselves checked against measurements. In 356 oxide cells both constants were a median 2% above those of a method in VASP, whose static constant erred by about 25% against measured oxides. That one was 1.6 to 1.8 times too high for five of nine films with much La or Zr, and only 0.4 to 0.6 of the four highest measured constants, those of Nb₂O₅, SrTa₂O₆, LaLuO₃ and a bismuth borate.", "electronic_dielectric_constant": 2.89, "static_dielectric_constant": 8.92, "mean_born_charges_e": {"Ca": 2.37, "N": -2.11, "O": -1.84, "Si": 3.0}}, "run_times": ["r²SCAN+rVV10 relaxation, perturbation theory with a field and Allen–Feldman sums in our DFT code (98 atoms): 378 s on 16 vCPUs (AMD EPYC)."]}